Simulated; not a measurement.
{"formula": "Pd2HfGe", "space_group": "Cmcm", "property": "orbital make-up of the electronic states", "method": {"name": "r²SCAN, with Löwdin's projections of the states", "program": "our DFT code", "known_error": "In our tests on 61 crystals, our DFT code and VASP agreed within 0.05 eV on a centre and 1 point on a share nine times in ten, but another choice of orbitals often changes a share by 10 to 60% of itself, and typically moves a centre by 0.1 eV, or by 0.3 for an early metal's d and 0.7 for a metal's p."}, "notes": ["Our DFT code projects the states on free atoms' orbitals, made orthogonal by Löwdin's method, and our own script averages over energy, so counts and shares are approximate.", "A shell's centre is the mean energy of the middle 80% of its filled states, over all its element's atoms, and its marks are the means around their 10% and 90% points. Its count includes its share of the bonds, so a formally empty shell has one too.", "Energies are from the Fermi level, and states are counted down to −12 eV, or −17 for Hf 5d, Ge 4s and Ge 4p. A shell may have gaps between its marks, so its centre is a mean and needn't be a level. Weight in a distant band can pull a mark far out, and the centre too.", "Densities of states are of both spins, and are converged to about 5%, except beside narrow peaks and in dips. Those at the Fermi level are averaged over about 0.1 eV, so beside a steep edge they take in its tail.", "The rest of the states lies in shells that aren't named, such as most elements' outer s, or in no orbital, as between the atoms. Most metals' empty p shells aren't projected on, so their neighbours' counts and shares take in part of that weight.", "These states are calculated without spin–orbit coupling, which would split Hf 5d."], "values": {"filled_shells": {"Pd 4d": {"electrons_per_atom": 9.2, "centre_eV": -3.89, "lower_mark_eV": -5.6, "upper_mark_eV": -2.1}, "Hf 5d": {"electrons_per_atom": 2.9, "centre_eV": -2.84, "lower_mark_eV": -6.5, "upper_mark_eV": -0.5}, "Ge 4s": {"electrons_per_atom": 1.4, "centre_eV": -9.63, "lower_mark_eV": -11.0, "upper_mark_eV": -2.9}, "Ge 4p": {"electrons_per_atom": 3.0, "centre_eV": -4.04, "lower_mark_eV": -6.4, "upper_mark_eV": -0.7}}, "states_at_the_fermi_level_per_eV_per_atom": 0.57, "mean_states_per_eV_per_atom_in_ranges_from_the_fermi_level": {"−1.5 to 0 eV": 0.42, "−0.3 to 0 eV": 0.46, "0 to 0.3 eV": 0.61, "0 to 1.5 eV": 0.51}, "shares_at_the_fermi_level_percent": {"Hf 5d": 37, "Pd 4d": 30, "Ge 4p": 24, "Ge 4s": 1, "the rest": 8}, "states_at_the_fermi_level_per_eV_per_atom_of_its_element": {"Pd 4d": 0.34, "Hf 5d": 0.85, "Ge 4s": 0.021, "Ge 4p": 0.54}}, "structure": {"cell": {"a": 3.743, "b": 9.94, "c": 7.081}, "sites": [["Pd", "8f", 0, 0.132, 0.0524], ["Hf", "4c", 0, 0.4501, 0.25], ["Ge", "4c", 0, 0.7345, 0.25]], "relaxed_in": "r²SCAN", "starting_structure": "a calculated one from the Alexandria database"}, "ground_state": {"method": "r²SCAN", "program": "our DFT code", "energy_above_hull_meV_per_atom": 97, "magnetic_order": "none"}, "notes_on_the_results": {"notes": ["Within 1.5 eV of the Fermi level the density of states, per eV and atom and averaged over about 0.1 eV, is highest (0.90) at +1.45 eV. Within 1.5 eV of the Fermi level it is lowest (0.17) at +0.95 eV."]}, "run_times": {"this_property": ["Our DFT code, r²SCAN single point with density of states (8 atoms, 500 k-points, 3,610-point k-mesh for the density of states): 31 s on 16 vCPUs (AMD EPYC)."]}}